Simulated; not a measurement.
{"formula": "Sr2Pt3AlSi4", "space_group": "P-4m2", "property": "orbital make-up of the electronic states", "method": {"name": "r²SCAN, with Löwdin's projections of the states", "program": "our DFT code", "known_error": "In our tests on 61 crystals, our DFT code and VASP agreed within 0.05 eV on a centre and 1 point on a share nine times in ten, but another choice of orbitals often changes a share by 10 to 60% of itself, and typically moves a centre by 0.1 eV, or by 0.3 for an early metal's d and 0.7 for a metal's p."}, "notes": ["Our DFT code projects the states on free atoms' orbitals, made orthogonal by Löwdin's method, and our own script averages over energy, so counts and shares are approximate.", "A shell's centre is the mean energy of the middle 80% of its filled states, over all its element's atoms, and its marks are the means around their 10% and 90% points. Its count includes its share of the bonds, so a formally empty shell has one too.", "Energies are from the Fermi level, and states are counted down to −12 eV, or −17 for Al 3p and Si 3p. A shell may have gaps between its marks, so its centre is a mean and needn't be a level. Weight in a distant band can pull a mark far out, and the centre too.", "Densities of states are of both spins, and are converged to about 5%, except beside narrow peaks and in dips. Those at the Fermi level are averaged over about 0.1 eV, so beside a steep edge they take in its tail.", "The rest of the states lies in shells that aren't named, such as most elements' outer s, or in no orbital, as between the atoms. Most metals' empty p shells aren't projected on, so their neighbours' counts and shares take in part of that weight.", "The empty d shell of Sr is projected on for the shares, and not for the counts.", "The d shell of Sr is wide enough to take in part of the neighbours' states, so its weight at the Fermi level can be too high.", "These states are calculated without spin–orbit coupling, which would split Pt 5d."], "structure": {"cell": {"a": 4.231, "c": 10.319}, "sites": [["Sr", "2g", 0, 0.5, 0.2545], ["Pt", "1a", 0, 0, 0], ["Pt", "2g", 0, 0.5, 0.6187], ["Al", "1b", 0.5, 0.5, 0], ["Si", "1c", 0.5, 0.5, 0.5], ["Si", "1d", 0, 0, 0.5], ["Si", "2g", 0, 0.5, 0.8594]], "relaxed_in": "r²SCAN", "starting_structure": "a calculated one from the Alexandria database"}, "values": {"filled_shells": {"Pt 5d": {"electrons_per_atom": 9.0, "centre_eV": -4.12, "lower_mark_eV": -6.1, "upper_mark_eV": -1.9}, "Al 3p": {"electrons_per_atom": 2.2, "centre_eV": -4.28, "lower_mark_eV": -9.0, "upper_mark_eV": -1.0}, "Si 3p": {"electrons_per_atom": 3.1, "centre_eV": -3.56, "lower_mark_eV": -6.9, "upper_mark_eV": -0.6}}, "states_at_the_fermi_level_per_eV_per_atom": 0.35, "mean_states_per_eV_per_atom_in_ranges_from_the_fermi_level": {"−1.5 to 0 eV": 0.46, "−0.3 to 0 eV": 0.37, "0 to 0.3 eV": 0.31, "0 to 1.5 eV": 0.27}, "shares_at_the_fermi_level_percent": {"Si 3p": 42, "Pt 5d": 20, "Sr 4d": 18, "Al 3p": 4, "the rest": 16}, "states_at_the_fermi_level_per_eV_per_atom_of_its_element": {"Sr 4d": 0.32, "Pt 5d": 0.23, "Al 3p": 0.14, "Si 3p": 0.36}}, "ground_state": {"method": "r²SCAN", "program": "our DFT code", "energy_above_hull_meV_per_atom": 36, "magnetic_order": "none"}, "notes_on_the_results": {"notes": ["Within 1.5 eV of the Fermi level the density of states, per eV and atom and averaged over about 0.1 eV, is highest (0.55) at −0.75 eV. Within 1.5 eV of the Fermi level it is lowest (0.21) at +1.30 eV."]}, "run_times": {"this_property": ["Our DFT code, r²SCAN single point with density of states, 2 runs (10 atoms, 324 k-points, 1,792-point k-mesh for the density of states): 21 to 23 s each on 16 vCPUs (AMD EPYC).", "Of these, the runs added for the analysis of the shells (methods run: r²SCAN) used 6.1 vCPU-minutes.", "Of these, the runs added for the analysis of the Fermi level (methods run: r²SCAN) used 5.6 vCPU-minutes.", "A calculation may also rest on runs that weren't added for it."]}}